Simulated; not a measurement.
{"formula": "C13H11NNiO6", "space_group": "P-1", "property": "magnetic ground state among collinear orders", "method": {"name": "r²SCAN+rVV10", "program": "dft", "known_error": "On insulators without a U in our tests, it told rightly whether a magnet has a net moment or is an antiferromagnet in 124 of 135, missed measured ordered moments by 0.4 μB on average, and gave an order to 9 of 22 that really have none. Its competing phases and elements may have used any of our builds. Put on one zero, their energies agreed within 0.13 meV per atom in nine of ten, but about one magnetic run in fifty ended in another state."}, "notes": ["The moments are spins alone, and a site's is that within a sphere whose radius is about 0.4 of its atom's shortest bond.", "A label such as O3 counts that element's sites, in the structure's order.", "Without a U, the gap in r²SCAN+rVV10 of a compound with moments on an open d shell can be several times too narrow."], "caution": "Some of these results are doubtful; see the notes after them.", "values": {"magnetic_order": "antiferromagnetic", "kind_of_order_is_decided_in_this_method": true, "net_moment_μB_per_formula_unit": 0.0, "site_moments_μB": {"N": [0.04, -0.04], "Ni": [1.66, -1.66], "O3": [0.03, -0.03]}, "list_of_orders": [{"order": "spins opposed in all of the Ni–Ni pairs at 4.40 Å, all at 5.83 Å, all at 6.96 Å and all at 8.74 Å", "energy_meV_per_magnetic_atom": -3.5}, {"order": "spins opposed in all of the Ni–Ni pairs at 4.40 Å, none at 5.83 Å, all at 6.96 Å and none at 8.74 Å", "energy_meV_per_magnetic_atom": -3.5}, {"order": "spins opposed in all of the Ni–Ni pairs at 4.40 Å, all at 5.83 Å, none at 6.96 Å and none at 8.74 Å", "energy_meV_per_magnetic_atom": -3.5}, {"order": "spins opposed in all of the Ni–Ni pairs at 4.40 Å, none at 5.83 Å, none at 6.96 Å and all at 8.74 Å", "energy_meV_per_magnetic_atom": -3.5}, {"order": "the ground state's order (spins opposed in all of the Ni–Ni pairs at 4.40 Å, all at 5.83 Å, none at 6.96 Å and all at 8.74 Å)", "energy_meV_per_magnetic_atom": -3.4}, {"order": "parallel spins", "energy_meV_per_magnetic_atom": 0}]}, "structure": {"cell": {"a": 6.955, "b": 9.358, "c": 10.19, "alpha": 111.49, "beta": 101.48, "gamma": 95.69}, "sites": [["N", "2i", 0.0016, 0.1838, 0.4177], ["H", "2i", 0.0716, 0.5538, 0.7683], ["H", "2i", 0.0812, 0.4015, 0.964], ["H", "2i", 0.153, 0.822, 0.295], ["H", "2i", 0.2358, 0.9101, 0.9687], ["H", "2i", 0.2664, 0.5684, 0.4039], ["H", "2i", 0.2599, 0.6719, 0.0256], ["H", "2i", 0.2996, 0.8112, 0.6255], ["H", "2i", 0.302, 0.188, 0.4823], ["H", "2i", 0.3112, 0.9131, 0.2486], ["H", "2i", 0.3655, 0.9664, 0.8755], ["H", "2i", 0.4595, 0.6485, 0.7192], ["Ni", "2i", 0.0153, 0.9852, 0.7824], ["C", "2i", 0.0509, 0.4483, 0.671], ["C", "2i", 0.1366, 0.6191, 0.4249], ["C", "2i", 0.1559, 0.7528, 0.549], ["C", "2i", 0.1655, 0.2134, 0.0972], ["C", "2i", 0.1803, 0.2458, 0.5121], ["C", "2i", 0.2121, 0.3757, 0.6424], ["C", "2i", 0.2201, 0.4518, 0.0474], ["C", "2i", 0.2957, 0.3632, 0.1221], ["C", "2i", 0.3206, 0.6006, 0.0808], ["C", "2i", 0.39, 0.182, 0.7991], ["C", "2i", 0.4111, 0.4318, 0.7469], ["C", "2i", 0.4808, 0.4214, 0.2238], ["C", "2i", 0.4949, 0.339, 0.8167], ["O", "2i", 0.0206, 0.1562, 0.9848], ["O", "2i", 0.2024, 0.1598, 0.1947], ["O", "2i", 0.2024, 0.1515, 0.7607], ["O", "2i", 0.2105, 0.9255, 0.3068], ["O", "2i", 0.2449, 0.8974, 0.8714], ["O", "2i", 0.4995, 0.0924, 0.8302]], "relaxed_in": "r²SCAN+rVV10", "starting_structure": "a measured one from the Crystallography Open Database"}, "ground_state": {"method": "r²SCAN+rVV10", "program": "dft", "energy_above_hull_meV_per_atom": 163}, "notes_on_the_results": {"notes": ["By their coarse meshes of k-points, the list's energies can be several meV off.", "Its volume ends 5% smaller than in the measured structure from which it began. The calculation leaves out thermal and zero-point expansion.", "Spins are opposed in all of the Ni–Ni pairs at 4.39 Å and in all at 5.83 Å. The spins form alternating (001) layers, 4.0 to 5.2 Å apart.", "This is the lowest state found from 17 collinear starts. The list's distances and energies, per Ni, are from rougher runs with fewer k-points, on the structure relaxed from parallel spins. With the two compared states relaxed and with the full k-points, this state lies 3.6 meV per Ni below parallel spins. The order that is lowest in the list has no final run to set against this one, so the pattern of the opposed spins is in doubt. The list leaves out further states, from −3.4 up."]}}